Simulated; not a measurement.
{"formula": "MnInF5", "space_group": "C2/c", "property": "electronic permittivity and Born charges", "method": {"name": "HSE06 perturbation theory, with the ions held, on the structure from r²SCAN+U (U = 1.7 eV on Mn), in its magnetic order", "program": "dft", "known_error": "In our tests of HSE06 on 15 magnetic insulators, beside four in which it gave no value or didn't finish, the electronic permittivity was typically 6% from the measured one, and no crystal's mean error was much over 10%, except in two compounds of Eu, whose values were 20 and 51% too high."}, "notes": ["The indices and the reflectance, at normal incidence, hold well below the gap and above the vibrations, and the polarisability is by Clausius and Mossotti's relation. A single permittivity is a mean over directions, and the single index and the reflectance follow from the mean electronic permittivity. The principal indices are listed lowest first, and the birefringence is their spread.", "Tensors have x along a and y in the plane of a and b, and a Born tensor is that of the atom at its site's listed position, with a row for each direction of the field. An element's sites are numbered in the structure's order.", "The structure's stability wasn't tested in HSE06.", "The remaining notes are on the crystal's structure and ground state.", "In our tests on five chlorides and bromides, the gap in r²SCAN with a U was up to 1.5 eV too narrow. We have tested no fluoride, whose gap may be several eV too narrow.", "r²SCAN+U can choose the wrong magnetic order, or give one to a crystal that really has none."], "values": {"electronic_permittivity": 2.18, "refractive_index": 1.47, "principal_refractive_indices": [1.457, 1.482, 1.485], "birefringence": 0.028, "reflectance_below_the_gap": 0.037, "electronic_polarisability_Å3_per_formula_unit": 6.96, "electronic_permittivity_tensor": [[2.19, 0, 0.03], [0, 2.2, 0], [0.03, 0, 2.14]], "born_charges_e": [{"site": "Mn", "mean": 2.41, "tensor": [[2.52, 0, 0.07], [0, 2.41, 0], [0.13, 0, 2.31]]}, {"site": "In", "mean": 3.22, "tensor": [[3.19, -0.17, 0.07], [-0.05, 3.28, 0.16], [0.02, 0.11, 3.18]]}, {"site": "F1", "mean": -1.18, "tensor": [[-0.86, 0, 0.41], [0, -1.19, 0], [0.41, 0, -1.49]]}, {"site": "F2", "mean": -1.13, "tensor": [[-0.79, -0.17, 0.18], [-0.11, -1.52, 0.22], [0.19, 0.26, -1.08]]}, {"site": "F3", "mean": -1.09, "tensor": [[-1.63, -0.07, -0.46], [-0.03, -0.73, -0.02], [-0.46, -0.04, -0.92]]}]}, "structure": {"cell": {"a": 8.978, "b": 6.526, "c": 7.869, "beta": 116.07}, "sites": [["Mn", "4e", 0, 0.472, 0.25], ["In", "4a", 0, 0, 0], ["F", "4e", 0, 0.1211, 0.25], ["F", "8f", 0.0262, 0.3068, 0.9563], ["F", "8f", 0.2498, 0.4532, 0.3602]], "relaxed_in": "r²SCAN+U (U = 1.7 eV on Mn)", "starting_structure": "a calculated one from the Alexandria database"}, "ground_state": {"method": "r²SCAN+U", "program": "dft", "energy_above_hull_meV_per_atom": 39, "magnetic_order": "antiferromagnetic"}, "run_times": {"this_property": ["HSE06 single point (14 atoms, 30 k-points, spin-polarised): 28 s on 16 vCPUs (AMD EPYC).", "HSE06 DFPT permittivity and Born charges with their ground state (14 atoms, 30 k-points, further k-points of its own for the field's response, spin-polarised): 4.7 min on 32 vCPUs (AMD EPYC).", "Together these used 2.6 vCPU-hours."]}}